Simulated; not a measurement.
{"formula": "C13H12AlCl3N2", "space_group": "P-1", "property": "effective masses", "method": {"name": "r²SCAN+rVV10 without spin–orbit coupling or phonons, as the bare bands' conductivity masses, averaged over each edge's carriers at 300 K", "program": "The DFT code and BoltzTraP2 26.3.1"}, "notes": ["A carrier's mass is the harmonic mean over directions.", "The distance to the next band is the least at one k-point, among the states within 0.1 eV of the edge.", "A density-of-states mass gives the effective density of states at 300 K, and can lie under the conductivity mass where a band isn't parabolic.", "Values are capped at 50 mₑ. A heavier mass is only rough, and the interpolation's noise can make it far too light.", "Coordinates of k are in the reciprocal axes of the conventional cell.", "The remaining notes are on the crystal's structure and ground state.", "In a crystal of molecules, the gap in r²SCAN+rVV10 was typically 35 to 45% narrower than by G₀W₀ in our tests."], "values": {"electron_mass_mₑ": 5.2, "electron_masses_by_direction_mₑ": {"at 11° from the normal to the ac plane": 2.5, "at 19° from a": 7.2, "at 10° from [101]": 22}, "electron_density_of_states_mass_mₑ": 5.1, "effective_density_of_conduction_states_at_300_K_per_cm3": 2.9e+20, "conduction_bottom_at": "zone-boundary point k = (0.5, −0.5, 0)", "distance_to_the_next_conduction_band_eV": 0.04, "hole_mass_mₑ": 21, "hole_masses_by_direction_mₑ": {"at 5° from a": 10, "at 7° from the normal to the ac plane": 25, "at 22° from the normal to the ab plane": "over 50"}, "hole_density_of_states_mass_mₑ": 12, "effective_density_of_valence_states_at_300_K_per_cm3": 1e+21, "valence_top_at": "near k = (−0.38, 0.23, 0.19)", "distance_to_the_next_valence_band_eV": 0.03}, "structure": {"cell": {"a": 8.44, "b": 9.888, "c": 9.98, "alpha": 100.83, "beta": 114.31, "gamma": 98.54}, "sites": [["N", "2i", 0.0072, 0.4267, 0.1999], ["N", "2i", 0.2369, 0.494, 0.7987], ["H", "2i", 0.0111, 0.7387, 0.0498], ["H", "2i", 0.0673, 0.0208, 0.3912], ["H", "2i", 0.137, 0.2151, 0.7638], ["H", "2i", 0.1366, 0.4541, 0.2175], ["H", "2i", 0.1699, 0.7319, 0.6925], ["H", "2i", 0.1688, 0.9942, 0.1662], ["H", "2i", 0.288, 0.5878, 0.4509], ["H", "2i", 0.3061, 0.5911, 0.876], ["H", "2i", 0.333, 0.9854, 0.8119], ["H", "2i", 0.3341, 0.1173, 0.0489], ["H", "2i", 0.3817, 0.0417, 0.5739], ["H", "2i", 0.4916, 0.8237, 0.6013], ["Al", "2i", 0.387, 0.4113, 0.7333], ["C", "2i", -0.0006, 0.7929, 0.3186], ["C", "2i", 0.0605, 0.67, 0.334], ["C", "2i", 0.063, 0.4705, 0.7577], ["C", "2i", 0.0841, 0.72, 0.8665], ["C", "2i", 0.0815, 0.7937, -0.0017], ["C", "2i", 0.1149, 0.9259, 0.4045], ["C", "2i", 0.1728, 0.789, 0.7977], ["C", "2i", 0.1713, 0.9368, 0.0636], ["C", "2i", 0.2393, 0.6821, 0.4357], ["C", "2i", 0.2631, 0.9316, 0.8645], ["C", "2i", 0.2632, 0.0058, -0.0023], ["C", "2i", 0.2922, 0.9375, 0.5065], ["C", "2i", 0.354, 0.8157, 0.5218], ["Cl", "2i", 0.2577, 0.313, 0.4936], ["Cl", "2i", 0.3971, 0.4055, 0.2043], ["Cl", "2i", 0.4926, 0.2636, 0.8548]], "relaxed_in": "r²SCAN+rVV10", "starting_structure": "a measured one from the Crystallography Open Database"}, "ground_state": {"method": "r²SCAN+rVV10", "program": "dft", "energy_above_hull_meV_per_atom": 166, "magnetic_order": "none"}, "notes_on_the_results": {"notes": ["The valence band comes within 0.02 eV of its top at the zone-boundary point k = (0.5, −0.5, 0) too.", "Holes, whose edge lies at a point near k = (−0.38, 0.23, 0.19): 10.5 mₑ at 5° from a, 24.9 at 7° from the normal to the ac plane and 110 at 22° from the normal to the ab plane, with a harmonic mean of 20.8. Their band comes within 0.02 eV of that edge at the zone-boundary point k = (0.5, −0.5, 0), where the gap counts as direct. Their density-of-states mass, with all bands and valleys, is 12.1 mₑ. At the edge's own wavevector, the next band lies 0.08 eV lower. Among the states within 0.1 eV of the edge, that vertical distance falls to about 0.03 eV."], "on_the_method": {"known_error": "We have no test on crystals of molecules or on bands as narrow as its electrons' and holes', whose masses depend strongly on the functional, and whose real carriers often hop as small polarons."}}, "run_times": {"this_property": ["r²SCAN+rVV10 single point with band energies, 6 runs (62 atoms, 18 k-points): from 9 s (bands at 1 k-point) to 48 s (bands at 94 k-points) on 16 vCPUs, summing to 3.1 min.", "BoltzTraP2, band interpolation and Boltzmann transport (62 atoms, 5 bands, 387 irreducible k-points): 3 s on 4 vCPUs (Intel Xeon).", "Together these used 50 vCPU-minutes."]}}